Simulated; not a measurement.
{"formula": "CaPaBr6", "space_group": "C2/m", "property": "band gap", "method": {"name": "HSE06, without phonons or spin–orbit coupling", "program": "dft", "known_error": "We have no test on such magnets, and in our tests on four magnetic dioxides of actinides HSE06 missed the measured gap by 0.3 eV on average."}, "notes": ["The least direct gap is taken within one spin.", "Spin–orbit coupling, which is left out, splits a partly filled f shell, and may change this gap markedly.", "Coordinates of k are in the reciprocal axes of the conventional cell.", "The remaining notes are on the crystal's structure and ground state.", "Few compounds of Pa have been made, so a missing competing phase is likelier than usual.", "A partly filled 5f shell has several states in r²SCAN, and a calculation can end in one that is up to 0.1 eV per atom above the lowest, with another gap and another ranking of the magnetic orders.", "r²SCAN puts the filled 5f levels of protactinium too high and the empty ones too low, so the real gap may be much wider than r²SCAN's, as it was by 1.5 to 2 eV in our tests of three dioxides.", "r²SCAN+rVV10 can choose the wrong magnetic order, or give one to a crystal that really has none."], "caution": "The crystal's structure or ground state is in some doubt; see the notes after the results.", "values": {"band_gap_eV": 3.22, "gap_type": "indirect, but nearly direct", "valence_top_at": "Γ", "conduction_bottom_at": "zone-boundary point k = (0, 1, 0.5)", "least_direct_gap_eV": 3.23, "least_direct_gap_at": "zone-boundary point k = (0, 1, 0.5)", "band_gap_with_spin_orbit_eV": null}, "structure": {"cell": {"a": 7.051, "b": 11.718, "c": 7.032, "beta": 107.21}, "sites": [["Ca", "2a", 0, 0, 0], ["Pa", "2d", 0, 0.5, 0.5], ["Br", "4i", 0.2494, 0, 0.7407], ["Br", "8j", 0.2407, 0.3348, 0.7476]], "relaxed_in": "r²SCAN+rVV10", "starting_structure": "a calculated one from the Open Quantum Materials Database"}, "ground_state": {"method": "r²SCAN+rVV10", "program": "dft", "energy_above_hull_meV_per_atom": 21, "band_gap_eV": 1.14, "band_gap_with_spin_orbit_eV": 0.96, "magnetic_order": "ferromagnetic", "kind_of_order_is_decided_in_this_method": false}, "notes_on_the_results": {"notes": ["Both edges belong to the majority spin.", "HSE06 with spin–orbit coupling isn't set up here for magnets. The change that the coupling makes in r²SCAN+rVV10 would leave a gap of 3.04 eV, but what it does to this partly filled shell there needn't hold in HSE06.", "The remaining notes are on the crystal's structure and ground state.", "The ground state's moments on protactinium are the spins alone, without the orbital moments that spin–orbit coupling brings. The real moments on protactinium, and their order, may be quite different, or they may vanish.", "The magnetic order is undecided, since the lowest states are too close to rank with confidence.", "The gap depends on the order: in r²SCAN+rVV10 and on the same k-points, another state, with opposed spins and no net moment, has a gap that is 0.07 eV wider."]}, "run_times": {"this_property": ["HSE06 single point with band energies, 2 runs (8 atoms, 3×3×3 k-mesh, bands at 7 k-points, spin-polarised): 89 s to 2.0 min each on 16 vCPUs (AMD EPYC).", "PBEsol+U single point, 2 runs (8 atoms, 8 k-points, spin-polarised): 5 to 7 s each on 4 vCPUs (AMD EPYC).", "PBEsol+U search for the lowest filling of the orbitals (8 atoms, 8 k-points, spin-polarised, light settings): 12 s on 4 vCPUs (AMD EPYC).", "Together these used 58 vCPU-minutes."]}}